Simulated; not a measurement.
{"property": "adsorption energy", "adsorbate": "SiMe3Cl", "adsorbate_name": "chlorotrimethylsilane", "adsorbate_formula": "C3H9ClSi", "surface": "bare Ta(110)", "series": ["Adsorption of trimethylsilyl compounds, Me3SiX, on bare Ta(110), changing the group X", "Adsorption of SiMe3Cl on the close-packed faces of bare metals, changing the metal"], "definition": "The energy of the slab with one adsorbate, less those of the relaxed clean slab and the free adsorbate, so that a negative one means binding. It has no zero-point, thermal or spin–orbit term.", "method": "Plane-wave PAW DFT, with a dipole correction and Gaussian smearing of 0.2 eV, extrapolated to none. r²SCAN+rVV10 relaxed the slabs at a cutoff of 570 eV with a shifted 3×3 mesh. rev-vdW-DF2 and vdW-DF2 each relaxed the lowest structure and its references again, with no search of its own (so a looser form may be lower in it) and with the slab scaled to its own lattice, at 510 eV (570 for vdW-DF2). The free adsorbate is in a box, at Γ with 0.01 eV of smearing, relaxed from a conformer that the learned potential OrbMol chose. The DFT code's cutoffs are the middle of a smooth edge, and its single points have its search for lower electronic states. The slab's runs have no spin.", "slab": "The slab was cut from the bulk crystal, with 4 atomic layers. The lowest 2 are held at the bulk's places. Its cell has 64 Ta, and one adsorbate on one side, which is 0.81 per nm².", "search": "The learned potential PET-MAD with D3 and another learned potential proposed poses from 240 starts and 48 further moves. DFT took a few steps in 13 trials, and went on to relax 5. The search was for the whole molecule, and didn't look for its reactions, whose products may lie much lower. Starts were put in contact, so a barrier may lie between the gas and a structure here.", "known_errors": "Against 16 measured energies of NH₃ and small organic molecules on Cu, Ag, Au and Pt, r²SCAN+rVV10 failed our check. It missed them by 0.22 eV on average (31% of their mean), always binding too strongly, and changes between like cases by 0.22 eV (42%). The other methods' errors in the energies were 11% in rev-vdW-DF2, 34% in vdW-DF2 and 55% in RPBE (4 cases). None of those adsorbates had Cl or Si. Against the RPA on its own structures, on Cu, Ru, Mo and TiN, r²SCAN+rVV10 bound molecules more strongly by 0.42 eV on average (44%, in 38 cases), and atoms and radicals by 0.45 eV (12%, in 17). rev-vdW-DF2 did so by 21% and 13%. In 70 random cases, two searches that were at least as thorough as this one differed by over 0.05 eV in five (by up to 1.2 eV, or about 50%), and in a sixth only one of them found a minimum with the molecule whole. So a lower structure is missed in a few per cent or more. In 25 cases, 1.3 to 2 times the area moved the energy by 0.02 eV on average (1%), and 0.19 at most. On ten metallic faces two more held layers moved CO's and O's energies by 0.06 eV on average (2%), and by 0.13 at most.", "adsorption_energy_eV": {"r²SCAN+rVV10": -0.91, "rev-vdW-DF2": -0.65, "vdW-DF2": -0.38}, "agreement": "The 3 functionals agree on the sign. They span 0.53 eV, or 58% of r²SCAN+rVV10's value.", "lower_product_from_another_start": {"about": "So in r²SCAN+rVV10 the whole adsorbate is at best metastable. The barrier to this wasn't calculated and may be high, and other products may lie lower.", "binding": "It is split into C3H9Si (bonded to the surface's Ta) and Cl (bonded to the surface's Ta). Within the adsorbate 1 Si–Cl bond opened.", "energy_from_the_same_zero_eV": {"r²SCAN+rVV10": -3.05, "rev-vdW-DF2": -2.51, "vdW-DF2": -1.59}}, "log10_of_the_desorption_rate_per_s": {"about": "Only an estimate, which takes the binding energy for the barrier. Its prefactor of 1e16 per second is assumed, and could be off by two or three powers of ten. Each 0.1 eV of error in the energy is about another, and r²SCAN+rVV10 mostly binds too strongly, so the true rate is probably higher, and may lie outside the range. A reaction may come first.", "150 °C": {"r²SCAN+rVV10": 5, "range_over_the_functionals": [5, 11]}, "300 °C": {"r²SCAN+rVV10": 8, "range_over_the_functionals": [8, 13]}}, "in_r²SCAN+rVV10": {"geometry": {"about": "A bond here is a distance within 0.4 Å of the sum of two covalent radii, or 0.3 Å with H.", "binding": "Its Cl is bonded to 3 Ta of the surface, in a hollow with no atom of the next layer beneath it.", "bonds_to_the_surface": {"adsorbate Cl (which had bonds to 1 Si) to surface Ta": {"ang": [2.66, 2.68, 2.68], "bond_index_ICOBI": [0.22, 0.21, 0.22]}}, "height_of_its_lowest_Cl_over_the_outermost_Ta_ang": 1.96, "its_most_changed_bonds_free_and_adsorbed_ang": {"Si–Cl": [[2.081, 2.249]], "Si–C": [[1.859, 1.841], [1.859, 1.841], [1.859, 1.849]]}, "largest_move_in_the_slab_but_for_H_ang": {"Ta": 0.11}, "shortest_distance_to_its_periodic_images_ang": 6.93}, "parts_of_the_energy_eV": {"straining_the_slab": 0.12, "straining_the_adsorbate": 0.25, "joining_the_two_in_those_shapes": -1.28}, "rVV10's_term_within_the_whole_eV": -0.46, "bader_charges_e": {"net_on_the_adsorbate's_atoms": -0.13, "at_its_closest_bonds_before_and_after": {"adsorbate Cl (which had bonds to 1 Si)": [-0.81, -0.9], "surface Ta": [-0.13, -0.04]}}, "dipole_of_the_free_adsorbate_debye": 2.26, "work_function_clean_and_covered_eV": [4.98, 3.39], "d_band_centre_of_the_clean_site_from_the_fermi_level_eV": {"Ta": 1.24}, "structure": {"about": "In Å, from the slab's nearest atom, with z along the outward normal.", "cell_ang": [[11.41, 0.0, 0.0], [-3.803, 10.757, 0.0], [0.0, 0.0, 28.0]], "adsorbate": ["Si -0.25 2.19 4.01", "C -0.34 4.03 4.06", "H -0.61 4.35 5.07", "H 0.61 4.48 3.79", "H -1.10 4.40 3.36", "C 1.12 1.44 4.99", "H 0.92 1.55 6.06", "H 1.22 0.37 4.77", "H 2.07 1.93 4.77", "C -1.85 1.28 4.05", "H -1.71 0.22 3.81", "H -2.29 1.35 5.05", "H -2.56 1.70 3.33", "Cl 0.50 1.77 1.93"], "nearest_atoms_of_the_slab": ["Ta 0.00 0.00 0.00", "Ta 2.01 2.85 0.00", "Ta -0.99 2.84 -0.03", "Ta 2.94 0.06 -0.04", "Ta -1.89 5.48 -0.03", "Ta -2.86 0.11 -0.04", "Ta -3.78 2.81 -0.03", "Ta 0.96 5.51 -0.04", "Ta 0.98 1.44 -2.21", "Ta -1.86 -2.58 -0.03"]}}, "as_the_other_functionals_relaxed_it": {"rev-vdW-DF2": {"lattice_longer_by_percent": 0.2, "binding": "Its Cl is bonded to 2 Ta of the surface.", "bond_from_its_Cl_to_Ta_ang": 2.72}, "vdW-DF2": {"lattice_longer_by_percent": 2.7, "binding": "Its Cl is near enough to the surface's Ta for a long or partial bond.", "distance_from_its_Cl_to_Ta_ang": 3.16}}, "orbital_levels_from_the_vacuum_eV": {"about": "An empty level within 1.2 eV of the vacuum is left out.", "r²SCAN+rVV10": {"free_adsorbate": {"highest_filled": -7.3}}}, "runs_below": "They are those on the slab with its adsorbate, and any that ran out of memory. The references' had like inputs, and are left out with their warnings. The first steps were stopped after six on purpose, which the DFT code can call a failure.", "run_times": ["relaxations with a learned potential, and not DFT (78 atoms): 13 s on one shared H100.", "search for poses with the learned potential PET-MAD-S 1.6.0 and D3 (78 atoms): 758 s on 16 vCPUs (AMD EPYC).", "run in the DFT code that needed more memory, 17 runs: 159 to 841 s each on 8 vCPUs (AMD EPYC, Intel Xeon).", "r²SCAN+rVV10 first steps from several poses in the DFT code, 4 runs (78 atoms): 1,340 to 2,112 s each on 16 vCPUs (AMD EPYC).", "r²SCAN+rVV10 relaxation, 5 runs (78 atoms): 550 to 3,014 s each on 16 vCPUs (AMD EPYC).", "r²SCAN+rVV10 single point, 2 runs (78 atoms): 578 to 794 s each on 16 vCPUs (AMD EPYC).", "rev-vdW-DF2 relaxation, 2 runs (78 atoms): 733 to 1,624 s each on 16 vCPUs (AMD EPYC).", "rev-vdW-DF2 single point, 2 runs (78 atoms): 156 to 205 s each on 16 vCPUs (AMD EPYC).", "vdW-DF2 relaxation, 2 runs (78 atoms): 2,151 to 2,555 s each on 16 vCPUs (AMD EPYC).", "vdW-DF2 single point, 2 runs (78 atoms): 169 to 204 s each on 16 vCPUs (AMD EPYC)."]}